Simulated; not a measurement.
{"material": "amorphous As₄₄Se₅₆", "nominal_atomic_percent": {"As": 44.0, "Se": 56.0}, "how_its_cells_were_made": "A learned potential (a NEP) cooled 6 melts of about 100 atoms (starting temperature 1200 K) at 0.7 K/ps, under 0.3 GPa, and another, PET-MAD, annealed them. VASP, in r²SCAN+rVV10 without spin, then relaxed each glass's atoms and volume at 0 K. The melts were cooled under a load, which was chosen to bring six trial glasses near their measured densities. So fast a quench leaves more disorder than a real glass has, and the composition may really crystallise or unmix.", "cell": "Number 2 of 6. One cell's values scatter about the glass's.", "atoms_in_the_cell": {"As": 44, "Se": 56}, "structure": {"method": "A learned potential's quench, last relaxed in r²SCAN+rVV10 by our DFT code.", "cubic_cell_side_angstrom": 14.214, "positions_angstrom": {"As": [[2.57, 7.19, 11.09], [7.06, 5.62, 13.41], [0.74, 10.05, 12.64], [12.87, 4.33, 8.95], [13.69, 1.4, 4.16], [2.46, 11.25, 14.05], [3.46, 0.9, 6.88], [8.14, 0.22, 6.05], [1.33, 7.1, 5.11], [0.44, 6.05, 2.38], [5.72, 0.1, 9.46], [13.87, 10.12, 7.1], [5.23, 3.77, 10.62], [9.51, 9.91, 4.51], [4.19, 3.43, 1.96], [11.81, 2.88, 12.13], [12.28, 0.58, 1.1], [9.94, 7.28, 12.05], [9.9, 12.08, 8.11], [4.25, 0.3, 14.15], [5.11, 8.68, 13.54], [10.54, 11.81, 1.5], [1.57, 13.83, 2.06], [12.15, 6.21, 0.46], [6.19, 9.38, 6.09], [8.1, 7.91, 6.88], [0.27, 2.94, 7.56], [10.87, 12.1, 11.97], [10.33, 3.18, 4.97], [9.89, 1.18, 0.66], [1.27, 13.97, 4.54], [2.28, 10.22, 4.43], [12.3, 6.45, 5.31], [12.05, 13.27, 8.74], [6.99, 2.69, 3.71], [6.99, 5.62, 7.06], [3.92, 4.08, 8.48], [4.24, 6.84, 3.32], [1.14, 2.31, 11.19], [6.75, 8.89, 1.21], [1.69, 10.25, 10.31], [11.72, 9.16, 9.75], [4.24, 11.55, 7.64], [7.99, 10.23, 13.75]], "Se": [[0.24, 4.51, 10.76], [2.7, 1.67, 4.76], [9.79, 10.33, 10.64], [4.81, 6.26, 7.93], [14.19, 6.32, 6.9], [10.14, 9.54, 2.2], [3.98, 5.73, 1.14], [8.11, 5.25, 9.19], [3.96, 13.55, 2.12], [5.83, 10.91, 12.93], [7.37, 13.11, 10.75], [0.83, 8.09, 9.67], [8.97, 7.57, 4.67], [4.57, 1.51, 11.07], [2.69, 8.64, 2.59], [6.45, 10.71, 8.09], [12.96, 4.8, 3.71], [1.53, 7.86, 13.18], [2.93, 5.32, 4.7], [0.87, 11.54, 1.7], [14.15, 4.83, 0.35], [9.1, 14.02, 9.44], [12.1, 13.99, 3.39], [8.77, 4.27, 3.44], [13.6, 1.29, 12.51], [10.79, 4.99, 6.54], [11.33, 2.66, 9.75], [3.0, 2.43, 0.13], [7.2, 10.73, 4.41], [13.33, 7.94, 1.72], [11.54, 9.45, 7.3], [2.37, 13.41, 12.97], [10.21, 13.23, 5.95], [9.2, 5.02, 12.42], [9.95, 1.38, 12.49], [12.91, 12.1, 10.69], [8.37, 12.35, 0.62], [13.63, 12.54, 7.09], [4.77, 13.28, 5.99], [2.76, 8.69, 6.24], [6.44, 7.41, 11.92], [6.41, 2.69, 1.35], [11.81, 10.89, 13.84], [3.82, 12.82, 9.62], [10.46, 7.11, 9.66], [8.8, 2.45, 6.71], [7.35, 3.1, 9.79], [8.01, 6.89, 1.04], [11.46, 2.82, 1.34], [3.83, 9.2, 10.6], [12.3, 7.04, 12.46], [5.16, 2.64, 7.01], [8.04, 0.51, 3.64], [12.82, 1.6, 6.42], [14.03, 10.06, 4.67], [0.66, 1.17, 9.15]]}}, "density": {"method": "The volume that VASP's r²SCAN+rVV10 gave after the learned potential's quench.", "known_error": "It was about 4% under the measured density in 32 chalcogenide glasses and films.", "g_per_cm3": 4.46}, "thermal_conductivity": {"method": "Calculated by the harmonic theory of Allen and Feldman, in r²SCAN+rVV10 without spin, by our plane-wave PAW DFT code. That relaxed the cell's atoms again at its volume, to 0.003 eV/Å, and found its force constants by perturbation theory, at 300 eV and Γ. They were interpolated to 4×4×4 wavevectors, with the long-ranged forces of the Born charges. A mode's diffusivity sums its couplings to the others by the heat flux, and we gave that sum's delta function a Gaussian's standard deviation of 0.39 meV, which is four spacings of the lower half of the modes. The modes have Bose–Einstein statistics, and the structure is frozen at every temperature. Anharmonicity, the long free paths of sound waves, any electrons' heat and a film's interfaces are left out.", "known_error": "It usually reads low, and it failed its check on changes. For about 35 chalcogenide glasses and films at room temperature, it gave a median of about 0.75 of the measured value, and 0.6 to 1.15 for eight in ten. Most bulk selenides read about 0.7, as did Ge₂Sb₂Te₅, the best-measured film, while one laboratory's films and two Te-rich glasses mostly read high. It followed the changes among bulk Ge–Ga–Se glasses, but among like tellurides it did worse than assuming none. Other temperatures are unchecked, and many such glasses soften or crystallise below 600 K.", "at_300_k_w_per_m_k": 0.151, "along_x_y_and_z_at_300_k_w_per_m_k": [0.127, 0.15, 0.176], "by_temperature_w_per_m_k": {"100 K": 0.133, "150 K": 0.143, "200 K": 0.147, "250 K": 0.15, "300 K": 0.151, "400 K": 0.152, "500 K": 0.153, "600 K": 0.153}}, "dielectric_response": {"method": "Perturbation theory in r²SCAN+rVV10 by our DFT code, on one shifted k-point, with the ions' part from the harmonic modes at Γ. One soft mode can dominate that part in a cell.", "known_error": "These weren't checked against measurements, and defect levels in a quenched cell's gap can inflate them. In 99 chalcogenide cells the electronic constant was a median 6% above that of a method in VASP, and the static one 9%.", "electronic_dielectric_constant": 8.08, "static_dielectric_constant": 10.2, "mean_born_charges_e": {"As": 1.38, "Se": -1.08}}, "run_times": ["r²SCAN+rVV10 relaxation, perturbation theory with a field and Allen–Feldman sums in our DFT code (100 atoms): 1,089 s on 16 vCPUs (AMD EPYC)."]}